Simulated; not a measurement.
{"formula": "Ta2C", "space_group": "P-3m1", "property": "surface energy and work function", "of": {"face": "(1 0 -1 0)", "termination": "Ta, with C at 0.90 Å beneath it as cut"}, "method": {"name": "r²SCAN on a slab", "program": "dft", "known_error": "In our r²SCAN tests, work functions were 0.2 eV too low on average and up to 0.7 (37 faces of 16 crystals), and five elements' mean surface energies within 21% of measurement; compounds' are untested."}, "notes": ["The surface stress is rough: in our test on one face of a metal, it went from 0.8 to 1.9 N/m with the mesh and the thickness.", "The cut breaks 52.0 Ta–Ta (3.03 to 3.11 Å) and 13.0 Ta–C (2.19 Å) bonds per nm², for the two new faces together.", "The slab is bare and stoichiometric. A learned potential (PET-OMat) chose its cut and starting positions, from which r²SCAN relaxed it. A reconstruction may have been missed, and no other thickness was tried.", "The values leave out spin–orbit coupling."], "caution": "The crystal's structure or ground state is in some doubt; see the notes after the results.", "values": {"surface_energy_J_per_m2": 3.92, "work_function_eV": 3.72, "tensile_surface_stress_averaged_over_directions_N_per_m": 2.9, "outer_atoms_move_out_from_slab_middle_A": {"Ta": -0.23}}, "structure": {"cell": {"a": 3.11, "c": 4.943}, "sites": [["Ta", "2d", "1/3", "2/3", 0.2534], ["C", "1a", 0, 0, 0]], "relaxed_in": "r²SCAN", "starting_structure": "a measured one from the Crystallography Open Database", "slab": {"atoms": 18, "thickness_A": 16.2, "surface_cell": {"a": 3.11, "b": 4.94, "gamma": 90.0}}}, "ground_state": {"method": "r²SCAN", "program": "dft", "energy_above_hull_meV_per_atom": 0, "magnetic_order": "none"}, "notes_on_the_results": {"notes": ["The remaining notes are on the crystal's structure and ground state.", "Learned potentials relaxed some other structures of this formula and put them higher, and DFT didn't calculate them, so one may still be lower."]}, "run_times": {"this_property": ["The learned potential PET-OMat, screening and relaxations of candidate slabs, 3 runs (at most 112 atoms): from 17 s (1 face) to 69 s (12 faces) on 16 vCPUs (Intel Xeon), summing to 1.9 min.", "r²SCAN relaxation in a fixed cell (9 atoms, 144 k-points, cell with vacuum, 4 steps): 15 s on 4 vCPUs (AMD EPYC).", "r²SCAN relaxation in a fixed cell, 2 runs (cell with vacuum): 2.0 min (18 atoms, 96 k-points, 6 steps) and 2.2 min (21 atoms, 84 k-points, 5 steps) on 16 vCPUs.", "r²SCAN single point, 4 runs: from 4 s (3 atoms, 4,536 k-points) to 24 s (3 atoms, 4,950 k-points) on 4 vCPUs (AMD EPYC), summing to 58 s.", "r²SCAN single point, 2 runs (cell with vacuum): 21 s (21 atoms, 180 k-points) and 27 s (18 atoms, 198 k-points) on 16 vCPUs (AMD EPYC).", "Together these used 1.9 vCPU-hours.", "These runs were for 3 cuts of its faces together."]}}